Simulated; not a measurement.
{"material": "PdCu₃ on 3C-SiC(110)", "family": "contacts to silicon carbide", "design": {"semiconductor": "3C-SiC", "face": "(110)", "contact": "PdCu3"}, "name": "PdCu₃ on 3C-SiC(110)", "semiconductor": "3C-SiC", "semiconductor_face": "(110)", "contact": "PdCu3", "contact_structure": "relaxed from COD 5910109", "contact_space_group": "Pm-3m", "spin": "none, so any magnetic order is left out", "terminating_element": null, "segregated_element": null, "method": "Periodic cells of alternating semiconductor and contact, each with two interfaces and its own orientation of the contact, which takes the strain. The learned potential PET-MAD chose each cell's endings and arrangement. Our DFT code then relaxed all but the semiconductor's middle in r²SCAN (PAW, 480 eV). A barrier joins r²SCAN's Fermi level to the bulk's HSE06 band edges through the electrostatic potential in that middle, with spin–orbit coupling in the valence edge. It and the interface energy are means of the cell's two interfaces. The interface energy is against the bulk semiconductor and the strained contact, whose strain energy is the learned potential's, at the chemical potentials given, which are in the middle of any range that is left free, and against the pure element for any added atoms. That with no reservoir has each cell at the potentials that favour it least, of those that the two crystals allow. A relaxation has settled once its forces are under 0.12 eV/Å and the next step promises under 0.03 eV, or once they are under 0.35 eV/Å and two steps have gained under 0.03 eV.", "check_against_measurements": {"summary": "This method failed its comparison with measurements on such contacts. Against 8 published barriers of cleanly laid or reacted contacts on bare 6H-SiC, it was 0.39 eV off (root mean square), and 0.18 eV too high on average. Seven more, on oxygen-covered 3C-SiC, were 0.71 eV too low. Over all 15, the difference between two contacts was 0.51 eV off, which is worse than the 0.41 eV of predicting none, and had the right sign in only 12 of 23 pairs that differ by 0.2 eV or more. Most compounds, and interface energies, are unchecked. The calculated gaps are 0.11 to 0.14 eV under the measured ones in Hara's thesis (Kyoto University). So these values are this method's, and aren't known to be a real contact's.", "properties": {}}, "notes": ["every interface is clean and at 0 K; the search lets the outer 3 to 4 Å of each crystal mix, which for a reactive metal can take up most or all of the contact, as that may be only 11 Å thick", "the search is short and can miss the lowest arrangement, and the barriers have no image lowering or band bending", "the k-mesh is shifted to leave out the zone's centre, so states at a band's very edge aren't sampled; a negative barrier means that the Fermi level lies in the band, and its size is rough", "VASP supplied the band edges' small steps from the k-mesh to the true extrema, and the spin–orbit shift"], "electron_barrier_eV": 0.56, "hole_barrier_eV": 1.66, "hse06_band_gap_eV": 2.22, "interface_energy_J_per_m2": 1.87, "interface_energy_with_no_reservoir_J_per_m2": 2.22, "values_are": "means over the cells", "cells_without_a_result": 0, "barrier_standard_error_eV": 0.19, "barrier_standard_error_is": "from the 0.27 eV by which such a contact's cells usually scatter", "chemical_potentials_against_the_elements_eV": {"Si": -0.36, "C": -0.36, "Pd": -0.2, "Cu": -0.07}, "cells": [{"contact_face": "(110)", "contact_strains_percent": [2.7, 2.7], "area_angstrom2": 40.2, "formula": "C37Cu32Pd14Si42", "electron_barrier_eV": 0.5, "hole_barrier_eV": 1.72, "interface_energy_J_per_m2": 1.68, "k_mesh": [6, 4, 1], "largest_force_eV_per_angstrom": 0.069, "relaxation_settled": true, "thickest_mixed_layer_angstrom": 0.0, "contact_atoms": 46, "contact_atoms_over_3.6_angstrom_from_the_semiconductors": 29, "structure_from_the_learned_potential": {"lattice_angstrom": [[3.079, 4.354, 0.0], [-6.157, 4.354, 0.0], [-0.146, 0.882, 36.046]], "species": ["Cu", "Cu", "Pd", "Pd", "Cu", "Cu", "Cu", "Cu", "Pd", "Pd", "Cu", "Cu", "Si", "Si", "Si", "Si", "C", "Si", "C", "C", "Si", "C", "Si", "C", "Si", "C", "Si", "Si", "C", "Si", "C", "Si", "C", "Si", "C", "Si", "C", "Si", "C", "Si", "C", "Si", "C", "Si", "C", "Si", "C", "Si", "C", "Si", "C", "Si", "C", "Si", "C", "Si", "C", "Si", "C", "Si", "C", "Si", "C", "Si", "C", "Si", "C", "Si", "C", "Si", "C", "Si", "C", "Si", "C", "Si", "C", "Si", "C", "Si", "C", "C", "Si", "Si", "C", "Si", "C", "Si", "C", "Si", "Si", "Pd", "Pd", "Pd", "Pd", "Cu", "Cu", "Cu", "Cu", "Cu", "Cu", "Cu", "Cu", "Pd", "Pd", "Cu", "Cu", "Cu", "Cu", "Cu", "Cu", "Pd", "Pd", "Cu", "Cu", "Cu", "Cu", "Cu", "Cu", "Pd", "Pd", "Cu", "Cu", "Cu", "Cu"], "cartesian_positions_angstrom": [[-1.707, 7.692, -13.985], [-1.572, 1.154, -13.8], [-0.087, 3.381, -13.761], [-3.12, 5.468, -13.576], [-0.59, 5.778, -12.782], [0.549, 1.116, -12.76], [2.141, 3.311, -12.376], [-1.887, 3.642, -11.968], [-4.456, 3.519, -11.552], [-1.56, 1.301, -10.836], [-4.743, 5.947, -10.634], [-1.216, 5.564, -10.516], [0.112, 3.624, -10.393], [-3.21, 8.293, -10.188], [-3.083, 4.45, -9.9], [-1.556, 2.167, -8.53], [0.007, 3.213, -8.491], [-1.558, 6.534, -8.453], [-3.078, 7.632, -8.429], [-3.08, 3.281, -8.424], [-4.584, 6.516, -8.413], [1.528, 5.439, -6.972], [-0.002, 4.346, -6.976], [-1.537, 5.439, -6.926], [-0.004, 0.018, -6.925], [-4.608, 5.427, -6.899], [-3.071, 4.351, -6.89], [-1.537, 6.532, -5.382], [-3.076, 3.259, -5.374], [-4.618, 6.54, -5.376], [-3.078, 7.625, -5.393], [-1.541, 2.173, -5.401], [-0.003, 3.268, -5.411], [-3.079, 4.354, -3.848], [-1.539, 5.442, -3.848], [-6.157, 4.354, -3.848], [-4.618, 5.442, -3.848], [0.0, 4.354, -3.848], [-1.539, 1.088, -3.848], [-1.539, 6.531, -2.309], [-3.079, 3.265, -2.309], [-4.618, 6.531, -2.309], [-3.079, 7.619, -2.309], [-1.539, 2.177, -2.309], [0.0, 3.265, -2.309], [-3.079, 4.354, -0.77], [-1.539, 5.442, -0.77], [-6.157, 4.354, -0.77], [-4.618, 5.442, -0.77], [0.0, 4.354, -0.77], [-1.539, 1.088, -0.77], [-1.539, 6.531, 0.77], [-3.079, 3.265, 0.77], [-4.618, 6.531, 0.77], [-3.079, 7.619, 0.77], [-1.539, 2.177, 0.77], [0.0, 3.265, 0.77], [-3.079, 4.354, 2.309], [-1.539, 5.442, 2.309], [-6.157, 4.354, 2.309], [-4.618, 5.442, 2.309], [0.0, 4.354, 2.309], [-1.539, 1.088, 2.309], [-1.539, 6.531, 3.848], [-3.079, 3.265, 3.848], [-4.618, 6.531, 3.848], [-3.079, 7.619, 3.848], [-1.539, 2.177, 3.848], [0.0, 3.265, 3.848], [-3.084, 4.357, 5.39], [-1.54, 5.445, 5.411], [-6.156, 4.348, 5.392], [-4.62, 5.44, 5.399], [0.004, 4.357, 5.373], [-1.537, 1.084, 5.37], [-1.54, 2.204, 6.866], [0.007, 3.263, 6.898], [1.534, 2.165, 6.943], [-3.086, 3.264, 6.938], [-1.534, 6.518, 6.974], [-3.079, 7.594, 6.967], [-1.561, 1.122, 8.359], [-0.026, 0.045, 8.441], [0.034, 4.329, 8.437], [-4.611, 5.408, 8.472], [-3.08, 4.326, 8.494], [-1.525, 5.403, 8.512], [-1.365, 2.12, 9.946], [0.12, 3.241, 9.94], [-4.848, 6.152, 10.201], [-1.426, 6.046, 10.296], [2.235, 4.212, 10.688], [-3.072, 3.482, 10.72], [-0.484, 4.316, 11.753], [-3.142, 6.234, 11.845], [-4.988, 4.434, 12.054], [-1.762, 1.824, 12.221], [-0.997, 6.414, 13.296], [0.53, 2.111, 13.306], [-2.567, 4.157, 13.348], [2.031, 4.105, 13.355], [-0.266, 4.229, 14.492], [-3.321, 6.353, 14.536], [-4.883, 4.2, 14.56], [-1.768, 2.021, 14.66], [-1.034, 6.374, 15.837], [2.063, 4.187, 15.877], [-2.571, 4.202, 15.88], [0.545, 2.033, 15.842], [-4.869, 4.201, 17.095], [-1.791, 2.022, 17.179], [-3.324, 6.374, 17.154], [-0.254, 4.199, 17.108], [-2.542, 4.208, 18.449], [0.51, 2.026, 18.382], [-1.009, 6.371, 18.381], [2.036, 4.186, 18.436], [-3.325, 6.363, 19.763], [-0.264, 4.202, 19.705], [-4.871, 4.195, 19.607], [-1.79, 2.021, 19.717], [-1.057, 6.356, 20.889], [2.053, 4.178, 21.01], [-2.583, 4.185, 21.089], [0.566, 2.062, 20.886]]}, "structure_relaxed_in_r2scan": {"lattice_angstrom": [[3.079, 4.354, 0.0], [-6.157, 4.354, 0.0], [-0.137, 0.901, 36.009]], "species": ["Cu", "Cu", "Pd", "Pd", "Cu", "Cu", "Cu", "Cu", "Pd", "Pd", "Cu", "Cu", "Si", "Si", "Si", "Si", "C", "Si", "C", "C", "Si", "C", "Si", "C", "Si", "C", "Si", "Si", "C", "Si", "C", "Si", "C", "Si", "C", "Si", "C", "Si", "C", "Si", "C", "Si", "C", "Si", "C", "Si", "C", "Si", "C", "Si", "C", "Si", "C", "Si", "C", "Si", "C", "Si", "C", "Si", "C", "Si", "C", "Si", "C", "Si", "C", "Si", "C", "Si", "C", "Si", "C", "Si", "C", "Si", "C", "Si", "C", "Si", "C", "C", "Si", "Si", "C", "Si", "C", "Si", "C", "Si", "Si", "Pd", "Pd", "Pd", "Pd", "Cu", "Cu", "Cu", "Cu", "Cu", "Cu", "Cu", "Cu", "Pd", "Pd", "Cu", "Cu", "Cu", "Cu", "Cu", "Cu", "Pd", "Pd", "Cu", "Cu", "Cu", "Cu", "Cu", "Cu", "Pd", "Pd", "Cu", "Cu", "Cu", "Cu"], "cartesian_positions_angstrom": [[-1.73, 7.675, -13.994], [-1.564, 1.129, -13.814], [-0.094, 3.38, -13.762], [-3.122, 5.442, -13.573], [-0.566, 5.802, -12.787], [0.544, 1.118, -12.761], [2.146, 3.29, -12.392], [-1.873, 3.631, -11.975], [-4.467, 3.532, -11.573], [-1.572, 1.303, -10.8], [-4.733, 5.934, -10.621], [-1.238, 5.554, -10.529], [0.125, 3.621, -10.36], [-3.214, 8.3, -10.182], [-3.072, 4.383, -9.924], [-1.548, 2.162, -8.526], [-0.0, 3.218, -8.468], [-1.553, 6.544, -8.467], [-3.079, 7.63, -8.429], [-3.078, 3.28, -8.416], [-4.592, 6.525, -8.416], [1.528, 5.436, -6.962], [-0.006, 4.35, -6.963], [-1.538, 5.445, -6.926], [-0.001, 0.019, -6.926], [-4.608, 5.43, -6.897], [-3.069, 4.354, -6.889], [-1.538, 6.535, -5.387], [-3.074, 3.26, -5.371], [-4.619, 6.54, -5.382], [-3.079, 7.624, -5.389], [-1.54, 2.174, -5.404], [-0.003, 3.267, -5.402], [-3.079, 4.354, -3.848], [-1.539, 5.442, -3.848], [-6.157, 4.354, -3.848], [-4.618, 5.442, -3.848], [0.0, 4.354, -3.848], [-1.539, 1.088, -3.848], [-1.539, 6.531, -2.309], [-3.079, 3.265, -2.309], [-4.618, 6.531, -2.309], [-3.079, 7.619, -2.309], [-1.539, 2.177, -2.309], [0.0, 3.265, -2.309], [-3.079, 4.354, -0.77], [-1.539, 5.442, -0.77], [-6.157, 4.354, -0.77], [-4.618, 5.442, -0.77], [0.0, 4.354, -0.77], [-1.539, 1.088, -0.77], [-1.539, 6.531, 0.77], [-3.079, 3.265, 0.77], [-4.618, 6.531, 0.77], [-3.079, 7.619, 0.77], [-1.539, 2.177, 0.77], [0.0, 3.265, 0.77], [-3.079, 4.354, 2.309], [-1.539, 5.442, 2.309], [-6.157, 4.354, 2.309], [-4.618, 5.442, 2.309], [0.0, 4.354, 2.309], [-1.539, 1.088, 2.309], [-1.539, 6.531, 3.848], [-3.079, 3.265, 3.848], [-4.618, 6.531, 3.848], [-3.079, 7.619, 3.848], [-1.539, 2.177, 3.848], [0.0, 3.265, 3.848], [-3.087, 4.358, 5.399], [-1.544, 5.444, 5.404], [-6.159, 4.351, 5.399], [-4.623, 5.44, 5.393], [-0.0, 4.359, 5.376], [-1.54, 1.085, 5.366], [-1.551, 2.205, 6.87], [-0.001, 3.262, 6.89], [1.53, 2.166, 6.942], [-3.093, 3.265, 6.938], [-1.542, 6.518, 6.972], [-3.087, 7.597, 6.962], [-1.575, 1.118, 8.354], [-0.035, 0.044, 8.454], [0.018, 4.331, 8.431], [-4.62, 5.41, 8.464], [-3.092, 4.322, 8.506], [-1.539, 5.402, 8.505], [-1.361, 2.09, 9.96], [0.098, 3.236, 9.918], [-4.839, 6.167, 10.192], [-1.439, 6.049, 10.287], [2.234, 4.16, 10.693], [-3.068, 3.455, 10.737], [-0.474, 4.33, 11.73], [-3.137, 6.208, 11.857], [-5.006, 4.443, 12.071], [-1.705, 1.801, 12.231], [-0.976, 6.416, 13.292], [0.558, 2.139, 13.324], [-2.534, 4.171, 13.364], [2.046, 4.104, 13.393], [-0.255, 4.244, 14.497], [-3.289, 6.361, 14.555], [-4.853, 4.215, 14.568], [-1.749, 2.031, 14.661], [-1.019, 6.379, 15.838], [2.082, 4.192, 15.886], [-2.55, 4.211, 15.886], [0.562, 2.047, 15.843], [-4.859, 4.207, 17.086], [-1.776, 2.024, 17.167], [-3.313, 6.377, 17.153], [-0.241, 4.205, 17.099], [-2.53, 4.216, 18.436], [0.517, 2.025, 18.367], [-1.002, 6.37, 18.367], [2.035, 4.182, 18.426], [-3.322, 6.361, 19.761], [-0.26, 4.201, 19.681], [-4.867, 4.19, 19.578], [-1.792, 2.021, 19.685], [-1.061, 6.356, 20.864], [2.057, 4.18, 20.976], [-2.586, 4.172, 21.058], [0.569, 2.063, 20.856]]}}, {"contact_face": "(100)", "contact_strains_percent": [4.3, -4.7], "area_angstrom2": 67.0, "formula": "C62Cu50Pd20Si65", "electron_barrier_eV": 0.62, "hole_barrier_eV": 1.6, "interface_energy_J_per_m2": 2.06, "k_mesh": [6, 2, 1], "largest_force_eV_per_angstrom": 0.054, "relaxation_settled": true, "thickest_mixed_layer_angstrom": 0.0, "contact_atoms": 70, "contact_atoms_over_3.6_angstrom_from_the_semiconductors": 50, "structure_from_the_learned_potential": {"lattice_angstrom": [[3.079, 4.354, 0.0], [-9.236, 8.707, 0.0], [-0.858, -0.974, 33.321]], "species": ["Cu", "Cu", "Cu", "Cu", "Cu", "Cu", "Cu", "Cu", "Cu", "Cu", "Cu", "Pd", "Cu", "Cu", "Pd", "Cu", "Pd", "Cu", "Pd", "Pd", "Si", "C", "C", "Si", "Si", "C", "Si", "Si", "Si", "Si", "C", "Si", "C", "Si", "C", "Si", "C", "C", "C", "C", "C", "C", "Si", "Si", "Si", "Si", "Si", "C", "Si", "C", "Si", "C", "Si", "C", "Si", "C", "Si", "C", "Si", "C", "Si", "C", "Si", "C", "Si", "C", "Si", "C", "Si", "C", "Si", "C", "Si", "C", "Si", "C", "Si", "C", "Si", "C", "Si", "C", "Si", "C", "Si", "C", "Si", "C", "Si", "C", "Si", "C", "Si", "C", "Si", "C", "Si", "C", "Si", "C", "Si", "C", "Si", "C", "Si", "C", "Si", "C", "Si", "C", "Si", "C", "Si", "C", "Si", "C", "Si", "C", "Si", "C", "Si", "C", "Si", "C", "Si", "C", "Si", "C", "C", "C", "C", "C", "Si", "Si", "C", "Si", "Si", "Si", "Si", "C", "Si", "Si", "C", "Si", "C", "C", "Si", "Pd", "Pd", "Pd", "Cu", "Pd", "Cu", "Cu", "Cu", "Cu", "Pd", "Cu", "Cu", "Cu", "Cu", "Cu", "Cu", "Cu", "Cu", "Cu", "Cu", "Pd", "Cu", "Pd", "Cu", "Pd", "Cu", "Pd", "Cu", "Pd", "Cu", "Cu", "Cu", "Cu", "Cu", "Cu", "Cu", "Cu", "Cu", "Cu", "Cu", "Pd", "Cu", "Pd", "Cu", "Pd", "Cu", "Pd", "Cu", "Pd", "Cu"], "cartesian_positions_angstrom": [[-5.469, 6.363, -13.814], [0.321, 5.788, -13.78], [2.501, 4.433, -13.766], [0.889, 2.146, -13.751], [-1.843, 7.262, -13.692], [-1.208, 3.59, -13.729], [-3.288, 5.092, -13.687], [-6.187, 9.537, -13.691], [-7.733, 7.3, -13.63], [-3.946, 8.607, -13.525], [-2.054, 9.207, -11.99], [0.645, 3.967, -12.021], [-6.504, 11.349, -11.972], [-1.496, 5.436, -11.935], [-3.082, 3.218, -11.948], [-5.952, 7.633, -11.836], [-7.956, 9.13, -11.783], [-0.931, 1.898, -11.777], [-3.556, 6.956, -11.62], [-4.707, 9.892, -10.95], [2.861, 4.158, -10.12], [-4.58, 5.439, -10.008], [1.563, 5.443, -9.996], [-3.023, 8.673, -9.974], [-3.056, 4.396, -9.924], [-1.528, 5.405, -9.929], [0.01, 4.432, -9.864], [-6.591, 9.047, -9.828], [-4.63, 10.874, -8.574], [-4.648, 6.578, -8.539], [-6.207, 7.67, -8.525], [-1.522, 2.164, -8.487], [-6.148, 11.982, -8.476], [-1.529, 6.534, -8.474], [0.05, 3.187, -8.473], [-7.618, 10.806, -8.435], [-3.079, 7.62, -8.448], [-3.066, 3.242, -8.446], [-4.623, 9.797, -6.982], [-4.627, 5.474, -6.962], [1.54, 5.435, -6.932], [-1.53, 5.432, -6.931], [-6.164, 8.699, -6.927], [-0.003, 0.003, -6.925], [-3.082, 4.365, -6.929], [-3.074, 8.726, -6.929], [0.012, 4.333, -6.921], [-7.694, 9.782, -6.875], [-4.619, 10.882, -5.407], [-6.153, 7.613, -5.392], [-1.536, 6.529, -5.39], [-3.083, 3.271, -5.39], [-4.613, 6.533, -5.396], [-3.075, 7.626, -5.393], [-7.698, 10.888, -5.369], [-6.158, 11.97, -5.392], [-1.545, 2.176, -5.39], [-0.002, 3.26, -5.382], [-6.157, 8.708, -3.848], [-4.618, 9.796, -3.848], [-3.079, 4.354, -3.848], [-1.539, 5.442, -3.848], [-3.079, 8.708, -3.848], [-4.618, 5.442, -3.848], [-9.236, 8.708, -3.848], [-7.696, 9.796, -3.848], [0.0, 4.354, -3.848], [1.539, 5.442, -3.848], [-4.618, 10.884, -2.309], [-6.157, 7.619, -2.309], [-1.539, 6.531, -2.309], [-3.079, 3.265, -2.309], [-4.618, 6.531, -2.309], [-3.079, 7.619, -2.309], [-7.696, 10.884, -2.309], [-6.157, 11.973, -2.309], [-1.539, 2.177, -2.309], [0.0, 3.265, -2.309], [-6.157, 8.708, -0.77], [-4.618, 9.796, -0.77], [-3.079, 4.354, -0.77], [-1.539, 5.442, -0.77], [-3.079, 8.708, -0.77], [-4.618, 5.442, -0.77], [-9.236, 8.708, -0.77], [-7.696, 9.796, -0.77], [0.0, 4.354, -0.77], [1.539, 5.442, -0.77], [-4.618, 10.884, 0.77], [-6.157, 7.619, 0.77], [-1.539, 6.531, 0.77], [-3.079, 3.265, 0.77], [-4.618, 6.531, 0.77], [-3.079, 7.619, 0.77], [-7.696, 10.884, 0.77], [-6.157, 11.973, 0.77], [-1.539, 2.177, 0.77], [0.0, 3.265, 0.77], [-6.157, 8.708, 2.309], [-4.618, 9.796, 2.309], [-3.079, 4.354, 2.309], [-1.539, 5.442, 2.309], [-3.079, 8.708, 2.309], [-4.618, 5.442, 2.309], [-9.236, 8.708, 2.309], [-7.696, 9.796, 2.309], [0.0, 4.354, 2.309], [1.539, 5.442, 2.309], [-4.618, 10.884, 3.848], [-6.157, 7.619, 3.848], [-1.539, 6.531, 3.848], [-3.079, 3.265, 3.848], [-4.618, 6.531, 3.848], [-3.079, 7.619, 3.848], [-7.696, 10.884, 3.848], [-6.157, 11.973, 3.848], [-1.539, 2.177, 3.848], [0.0, 3.265, 3.848], [-6.158, 8.701, 5.385], [-4.622, 9.791, 5.4], [-3.074, 4.363, 5.376], [-1.541, 5.45, 5.394], [-3.086, 8.709, 5.395], [-4.618, 5.44, 5.423], [-9.23, 8.711, 5.374], [-7.692, 9.795, 5.385], [0.0, 4.358, 5.379], [1.54, 5.442, 5.386], [-3.078, 3.253, 6.891], [-0.0, 3.252, 6.899], [-6.15, 11.962, 6.908], [-6.165, 7.59, 6.92], [1.542, 2.193, 6.932], [-1.529, 2.177, 6.938], [-3.072, 7.611, 6.938], [-1.54, 6.528, 6.958], [-4.633, 10.87, 6.962], [-4.622, 6.52, 7.0], [0.01, 0.1, 8.338], [1.536, 5.417, 8.414], [0.017, 4.383, 8.398], [-3.001, 4.308, 8.409], [-7.707, 9.822, 8.425], [-6.251, 8.718, 8.424], [-1.499, 5.427, 8.459], [-4.665, 9.779, 8.482], [-3.204, 8.662, 8.489], [-4.596, 5.629, 9.372], [-0.66, 7.024, 10.051], [-6.851, 6.915, 10.05], [-7.384, 10.373, 10.333], [-0.255, 3.117, 10.378], [1.254, 5.39, 10.423], [-5.135, 8.993, 10.441], [-2.181, 4.875, 10.485], [-3.047, 7.61, 10.502], [-5.976, 12.58, 10.56], [-4.157, 4.22, 12.042], [-4.95, 7.145, 11.994], [-0.447, 4.997, 12.233], [-7.034, 8.588, 12.137], [-2.09, 2.856, 12.202], [-3.365, 9.477, 12.138], [-5.57, 10.709, 12.167], [1.496, 3.44, 12.257], [-0.007, 1.341, 12.277], [-2.609, 6.257, 12.394], [-5.836, 12.533, 13.995], [-7.377, 10.354, 14.029], [-5.222, 8.98, 13.949], [-6.782, 6.841, 13.98], [-4.531, 5.721, 14.062], [-2.972, 7.943, 14.104], [-0.76, 6.763, 14.078], [-2.306, 4.525, 14.137], [-0.254, 3.098, 14.096], [1.3, 5.277, 14.083], [0.046, 1.24, 15.893], [-7.059, 8.614, 15.843], [-5.531, 10.763, 15.827], [-3.319, 9.617, 15.901], [-4.851, 7.434, 15.885], [-2.638, 6.248, 15.933], [-1.098, 8.432, 15.984], [-2.055, 2.696, 15.948], [-0.507, 4.891, 15.928], [1.594, 3.427, 15.894], [-5.814, 12.484, 17.735], [-7.37, 10.325, 17.75], [-5.18, 9.105, 17.748], [-6.72, 6.965, 17.691], [-4.471, 5.864, 17.805], [-2.925, 7.995, 17.773], [-0.809, 6.642, 17.799], [-2.343, 4.466, 17.783], [-0.228, 3.024, 17.752], [1.306, 5.213, 17.724]]}, "structure_relaxed_in_r2scan": {"lattice_angstrom": [[3.079, 4.354, 0.0], [-9.236, 8.707, 0.0], [-0.873, -0.973, 33.284]], "species": ["Cu", "Cu", "Cu", "Cu", "Cu", "Cu", "Cu", "Cu", "Cu", "Cu", "Cu", "Pd", "Cu", "Cu", "Pd", "Cu", "Pd", "Cu", "Pd", "Pd", "Si", "C", "C", "Si", "Si", "C", "Si", "Si", "Si", "Si", "C", "Si", "C", "Si", "C", "Si", "C", "C", "C", "C", "C", "C", "Si", "Si", "Si", "Si", "Si", "C", "Si", "C", "Si", "C", "Si", "C", "Si", "C", "Si", "C", "Si", "C", "Si", "C", "Si", "C", "Si", "C", "Si", "C", "Si", "C", "Si", "C", "Si", "C", "Si", "C", "Si", "C", "Si", "C", "Si", "C", "Si", "C", "Si", "C", "Si", "C", "Si", "C", "Si", "C", "Si", "C", "Si", "C", "Si", "C", "Si", "C", "Si", "C", "Si", "C", "Si", "C", "Si", "C", "Si", "C", "Si", "C", "Si", "C", "Si", "C", "Si", "C", "Si", "C", "Si", "C", "Si", "C", "Si", "C", "Si", "C", "C", "C", "C", "C", "Si", "Si", "C", "Si", "Si", "Si", "Si", "C", "Si", "Si", "C", "Si", "C", "C", "Si", "Pd", "Pd", "Pd", "Cu", "Pd", "Cu", "Cu", "Cu", "Cu", "Pd", "Cu", "Cu", "Cu", "Cu", "Cu", "Cu", "Cu", "Cu", "Cu", "Cu", "Pd", "Cu", "Pd", "Cu", "Pd", "Cu", "Pd", "Cu", "Pd", "Cu", "Cu", "Cu", "Cu", "Cu", "Cu", "Cu", "Cu", "Cu", "Cu", "Cu", "Pd", "Cu", "Pd", "Cu", "Pd", "Cu", "Pd", "Cu", "Pd", "Cu"], "cartesian_positions_angstrom": [[-5.448, 6.349, -13.818], [0.334, 5.774, -13.764], [2.525, 4.446, -13.757], [0.905, 2.146, -13.722], [-1.832, 7.228, -13.678], [-1.203, 3.565, -13.707], [-3.288, 5.047, -13.672], [-6.157, 9.536, -13.685], [-7.706, 7.324, -13.631], [-3.92, 8.594, -13.523], [-2.045, 9.228, -11.975], [0.688, 3.96, -12.003], [-6.468, 11.336, -11.999], [-1.504, 5.351, -11.926], [-3.114, 3.16, -11.882], [-5.922, 7.631, -11.859], [-7.934, 9.133, -11.755], [-0.912, 1.908, -11.751], [-3.514, 6.95, -11.618], [-4.68, 9.871, -10.967], [2.832, 4.146, -10.149], [-4.585, 5.439, -9.974], [1.545, 5.442, -9.981], [-3.017, 8.66, -9.966], [-3.068, 4.41, -9.923], [-1.542, 5.416, -9.915], [-0.008, 4.424, -9.89], [-6.554, 9.034, -9.835], [-4.634, 10.865, -8.58], [-4.652, 6.584, -8.526], [-6.214, 7.67, -8.517], [-1.532, 2.17, -8.488], [-6.15, 11.985, -8.496], [-1.538, 6.548, -8.466], [0.044, 3.189, -8.484], [-7.62, 10.806, -8.428], [-3.088, 7.627, -8.433], [-3.073, 3.248, -8.447], [-4.633, 9.799, -6.973], [-4.632, 5.476, -6.951], [1.537, 5.437, -6.934], [-1.534, 5.435, -6.931], [-6.169, 8.696, -6.921], [-0.006, 0.006, -6.935], [-3.088, 4.372, -6.931], [-3.082, 8.732, -6.92], [0.011, 4.337, -6.93], [-7.699, 9.782, -6.872], [-4.623, 10.883, -5.409], [-6.156, 7.614, -5.386], [-1.539, 6.531, -5.39], [-3.084, 3.271, -5.392], [-4.617, 6.534, -5.394], [-3.078, 7.626, -5.389], [-7.7, 10.886, -5.371], [-6.162, 11.971, -5.396], [-1.546, 2.176, -5.393], [-0.003, 3.261, -5.387], [-6.157, 8.708, -3.848], [-4.618, 9.796, -3.848], [-3.079, 4.354, -3.848], [-1.539, 5.442, -3.848], [-3.079, 8.708, -3.848], [-4.618, 5.442, -3.848], [-9.236, 8.708, -3.848], [-7.696, 9.796, -3.848], [0.0, 4.354, -3.848], [1.539, 5.442, -3.848], [-4.618, 10.884, -2.309], [-6.157, 7.619, -2.309], [-1.539, 6.531, -2.309], [-3.079, 3.265, -2.309], [-4.618, 6.531, -2.309], [-3.079, 7.619, -2.309], [-7.696, 10.884, -2.309], [-6.157, 11.973, -2.309], [-1.539, 2.177, -2.309], [0.0, 3.265, -2.309], [-6.157, 8.708, -0.77], [-4.618, 9.796, -0.77], [-3.079, 4.354, -0.77], [-1.539, 5.442, -0.77], [-3.079, 8.708, -0.77], [-4.618, 5.442, -0.77], [-9.236, 8.708, -0.77], [-7.696, 9.796, -0.77], [0.0, 4.354, -0.77], [1.539, 5.442, -0.77], [-4.618, 10.884, 0.77], [-6.157, 7.619, 0.77], [-1.539, 6.531, 0.77], [-3.079, 3.265, 0.77], [-4.618, 6.531, 0.77], [-3.079, 7.619, 0.77], [-7.696, 10.884, 0.77], [-6.157, 11.973, 0.77], [-1.539, 2.177, 0.77], [0.0, 3.265, 0.77], [-6.157, 8.708, 2.309], [-4.618, 9.796, 2.309], [-3.079, 4.354, 2.309], [-1.539, 5.442, 2.309], [-3.079, 8.708, 2.309], [-4.618, 5.442, 2.309], [-9.236, 8.708, 2.309], [-7.696, 9.796, 2.309], [0.0, 4.354, 2.309], [1.539, 5.442, 2.309], [-4.618, 10.884, 3.848], [-6.157, 7.619, 3.848], [-1.539, 6.531, 3.848], [-3.079, 3.265, 3.848], [-4.618, 6.531, 3.848], [-3.079, 7.619, 3.848], [-7.696, 10.884, 3.848], [-6.157, 11.973, 3.848], [-1.539, 2.177, 3.848], [0.0, 3.265, 3.848], [-6.158, 8.702, 5.388], [-4.624, 9.793, 5.398], [-3.08, 4.366, 5.372], [-1.544, 5.45, 5.387], [-3.084, 8.712, 5.395], [-4.619, 5.446, 5.415], [-9.233, 8.715, 5.382], [-7.694, 9.798, 5.386], [-0.004, 4.364, 5.38], [1.537, 5.445, 5.385], [-3.087, 3.256, 6.885], [-0.005, 3.255, 6.903], [-6.161, 11.966, 6.92], [-6.171, 7.591, 6.919], [1.536, 2.197, 6.931], [-1.54, 2.19, 6.929], [-3.07, 7.616, 6.938], [-1.546, 6.528, 6.95], [-4.639, 10.871, 6.968], [-4.624, 6.523, 6.999], [-0.01, 0.107, 8.348], [1.523, 5.432, 8.404], [0.004, 4.396, 8.397], [-3.014, 4.288, 8.413], [-7.714, 9.806, 8.41], [-6.249, 8.702, 8.444], [-1.517, 5.418, 8.436], [-4.658, 9.768, 8.469], [-3.192, 8.66, 8.494], [-4.583, 5.65, 9.34], [-0.646, 6.999, 10.067], [-6.831, 6.925, 10.078], [-7.367, 10.355, 10.325], [-0.266, 3.054, 10.305], [1.241, 5.326, 10.422], [-5.104, 8.988, 10.448], [-2.162, 4.856, 10.478], [-3.005, 7.652, 10.523], [-5.953, 12.57, 10.544], [-4.133, 4.201, 12.051], [-4.926, 7.145, 11.995], [-0.451, 4.958, 12.218], [-7.016, 8.586, 12.148], [-2.07, 2.826, 12.182], [-3.344, 9.484, 12.173], [-5.549, 10.714, 12.17], [1.492, 3.423, 12.231], [-0.004, 1.332, 12.267], [-2.602, 6.244, 12.378], [-5.828, 12.544, 13.99], [-7.369, 10.361, 14.013], [-5.206, 8.994, 13.96], [-6.771, 6.852, 13.983], [-4.526, 5.716, 14.055], [-2.959, 7.925, 14.098], [-0.754, 6.73, 14.051], [-2.307, 4.508, 14.112], [-0.252, 3.084, 14.084], [1.305, 5.263, 14.067], [0.052, 1.246, 15.881], [-7.045, 8.625, 15.832], [-5.523, 10.779, 15.821], [-3.31, 9.611, 15.89], [-4.841, 7.43, 15.884], [-2.635, 6.222, 15.915], [-1.09, 8.406, 15.959], [-2.058, 2.686, 15.934], [-0.504, 4.876, 15.903], [1.598, 3.432, 15.878], [-5.801, 12.502, 17.715], [-7.361, 10.339, 17.746], [-5.176, 9.113, 17.729], [-6.71, 6.966, 17.672], [-4.472, 5.834, 17.782], [-2.93, 7.971, 17.745], [-0.817, 6.615, 17.774], [-2.343, 4.444, 17.77], [-0.223, 3.023, 17.732], [1.306, 5.21, 17.707]]}}], "notes_on_the_results": {"notes": ["the search could add or remove atoms at the chemical potentials given, as if from a reservoir, and the interface energy includes what that gained; had the two crystals been their only source, with pure elements left over, the same cells would give 2.22 J/m², or less if those elements reacted in turn"]}, "run_times": ["structure search with the learned potential PET-MAD, 3 runs (125 to 197 atoms): 904 to 1,887 s each on 16 vCPUs (AMD EPYC).", "r²SCAN relaxation in our DFT code, 2 runs (125 to 197 atoms): 118 to 457 s each on 16 vCPUs (AMD EPYC).", "r²SCAN single point in our DFT code (125 atoms): 577 s on 16 vCPUs (AMD EPYC).", "r²SCAN single point in our DFT code (197 atoms): 357 s on 16 vCPUs (Intel Xeon)."]}